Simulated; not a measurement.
{"formula": "FeUSe3", "space_group": "Cmcm", "property": "refractive index and optical absorption", "method": {"name": "r²SCAN by independent particles, moved to HSE06's gap, without excitons, local fields, phonons or spin–orbit coupling", "program": "dft", "known_error": "We have no test on magnets, and in our tests on 54 other crystals with direct gaps over 1.2 eV, it missed the refractive index measured below the gap by 3% on average."}, "notes": ["Spin–orbit coupling, which is left out, splits a partly filled f shell, and may change the gap and this spectrum markedly.", "HSE06 can open a false gap in a magnetic chalcogenide, pnictide or intermetallic compound of V, Cr, Fe, Co or Ni that is really a metal, or make a real gap far too wide: in one of our tests three times the measured one.", "The onsets share the error of HSE06's gap. We have no test on such magnets, and in our tests on four magnetic dioxides of actinides HSE06 missed the measured gap by 0.3 eV on average.", "The remaining notes are on the crystal's structure and ground state.", "A partly filled 5f shell has several states in r²SCAN, and a calculation can end in one that is up to 0.1 eV per atom above the lowest, with another gap and another ranking of the magnetic orders.", "The ground state's moments on uranium are the spins alone, without the orbital moments that spin–orbit coupling brings. The real moments on uranium, and their order, may be quite different, or they may vanish.", "r²SCAN puts the filled 5f levels of uranium too high and the empty ones too low, so the real gap may be much wider than r²SCAN's.", "r²SCAN can choose the wrong magnetic order, or give one to a crystal that really has none."], "caution": "Some of these results are doubtful; see the notes after them.", "structure": {"cell": {"a": 3.962, "b": 12.073, "c": 9.196}, "sites": [["Fe", "4a", 0, 0, 0], ["U", "4c", 0, 0.2408, 0.25], ["Se", "4c", 0, 0.9165, 0.25], ["Se", "8f", 0, 0.3603, 0.5556]], "relaxed_in": "r²SCAN", "starting_structure": "a calculated one from the Materials Project"}, "values": {"refractive_index_at_long_wavelengths": 3.53, "electronic_permittivity": 12.5, "refractive_index_at_589_nm": 4.1, "refractive_index_at_589_nm_by_polarisation": {"along a": 3.87, "along b": 3.89, "along c": 4.52}, "birefringence_at_long_wavelengths": 0.224, "birefringence_at_589_nm": 0.644, "abbe_number": null, "onset_of_direct_absorption_at_1_per_μm_eV": 1.42, "onset_above_band_gap_eV": 0.08, "onset_of_direct_absorption_at_10_per_μm_eV": 1.51, "direct_absorption_at_589_nm_per_μm": 21, "efficiency_of_an_ideal_solar_cell_0.5_μm_thick_by_direct_absorption_percent": 31.5}, "ground_state": {"method": "r²SCAN", "program": "dft", "energy_above_hull_meV_per_atom": 34, "magnetic_order": "antiferromagnetic"}, "notes_on_the_results": {"notes": ["Every transition is moved up by 0.95 eV, which makes the least direct gap 1.34 eV, as in HSE06. That is also its band gap.", "The transition across r²SCAN's least direct gap is forbidden or nearly so: its Kane energy 2|p|²/m is under 0.01 eV. The first transition at that point whose mean Kane energy is 1 eV or more lies 2.80 eV higher.", "The polarisations' onsets lie close together: their spread, from where one reaches 1 per μm to where all do, is 0.08 eV.", "Up to 8 eV, the mean ε₂, smoothed by 0.1 eV, has peaks of 12 at 2.5 eV and 9.2 at 6.4 eV.", "Light of 589 nm lies above the direct gap, so the index there is the real part of a complex one, which we haven't tested and which can change fast with the wavelength. The mean index doesn't rise from 656 nm to 486, where it is 4.03 and 3.61, so it has no Abbe number.", "Sunlight (AM1.5G) offers 35.1 mA/cm² above the band gap of 1.34 eV, of which a film 500 nm thick on a mirror, with no reflection at its front, absorbs 32.9. With only the radiative loss of a perfect absorber with that gap, a film's efficiency would be 31.5%. That is as uncertain as the absorption near the edge.", "The shift exceeds the gap that it corrects, so the strength of the absorption near the edge is uncertain. Where that absorption is strong, the index is uncertain too, even at long wavelengths. In a magnet one shift for all transitions is crude, and those within an ion's own shell, which colour many such crystals, are missing. Its magnetic order, with its orbitals, has less symmetry than the given structure, and so adds to any difference between polarisations. Domains, or warmth, would average that part out. With uranium, spin–orbit coupling could lower the edge by anything from almost nothing to about 1.2 eV, and no value from this spectrum is corrected for that. If p, d or f levels of uranium form a band edge, spin–orbit coupling mixes them, which can brighten a weak or forbidden transition, though not one that parity forbids. r²SCAN misplaces the f levels of uranium, so the transitions from or to them are unreliable.", "The order of its spins splits polarisations that the given structure makes alike, so the spread of the onsets is unsure, and the birefringence may owe something to that order.", "The remaining notes are on the crystal's structure and ground state.", "The ground state's band edges weren't searched for again with spin–orbit coupling, so its gap with that may be too wide."]}, "run_times": {"this_property": ["HSE06 single point with band energies, 2 runs (20 atoms, 20 k-points, bands at 8 k-points, spin-polarised): 35 to 36 min each on 16 vCPUs (AMD EPYC).", "PBEsol+U single point, 2 runs (20 atoms, 6 k-points, spin-polarised): 25 s to 4.0 min each on 4 vCPUs (AMD EPYC).", "PBEsol+U search for the lowest filling of the orbitals (20 atoms, 6 k-points, spin-polarised, light settings): 4.2 min on 4 vCPUs (AMD EPYC).", "r²SCAN single point with independent-particle optics, 2 runs (20 atoms, 96 k-points, spin-polarised): 4.0 min (1 k-point for the optics, 93 empty bands) and 94 min (151 empty bands, k·p interpolation between the k-points) on 16 vCPUs (AMD EPYC).", "Together these used 46 vCPU-hours."]}}